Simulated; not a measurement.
{"formula": "C6H6Br2O3", "space_group": "C2/c", "property": "Bader charges", "method": {"name": "r²SCAN+rVV10, with Bader's analysis of the density", "program": "our DFT code", "known_error": "In our tests on over 100 crystals, our DFT code's and VASP's mean charges of an element differed by 0.01 e in the median, and by about 0.3 e at most, in perchlorates, where our DFT code's match a calculation with all the electrons."}, "notes": ["Sites are numbered by element in the order of the structure's list, and are given only where an element's atoms differ by 0.05 e or more.", "A Bader charge is not an oxidation state: in a salt it's usually smaller, and in an alloy it also counts how the atoms share the space.", "Our own script averages the atoms' charges, and gives any maximum of the density on a bond between two like atoms of a non-metal or metalloid to those atoms.", "The remaining notes are on the crystal's structure and ground state.", "In a crystal of molecules, the gap in r²SCAN+rVV10 was typically 35 to 45% narrower than by G₀W₀ in our tests."], "structure": {"cell": {"a": 25.817, "b": 4.399, "c": 16.499, "beta": 119.81}, "sites": [["C", "8f", 0.0687, 0.1747, 0.4888], ["C", "8f", 0.0898, 0.2497, 0.4282], ["C", "8f", 0.0996, 0.0292, 0.0619], ["C", "8f", 0.1423, 0.1124, 0.4417], ["C", "8f", 0.1515, 0.1652, 0.0731], ["C", "8f", 0.1727, 0.0949, 0.0131], ["H", "8f", 0.0225, 0.5099, 0.3516], ["H", "8f", 0.028, 0.2777, 0.4798], ["H", "8f", 0.0688, 0.4166, 0.7489], ["H", "8f", 0.067, 0.4274, 0.1635], ["H", "8f", 0.0669, 0.09, 0.6419], ["H", "8f", 0.2135, 0.199, 0.0232], ["O", "8f", 0.0503, 0.4, 0.6812], ["O", "8f", 0.0612, 0.4502, 0.3577], ["O", "8f", 0.0801, 0.0959, 0.1227], ["Br", "8f", 0.1722, 0.2081, 0.3608], ["Br", "8f", 0.196, 0.4321, 0.1741]], "relaxed_in": "r²SCAN+rVV10", "starting_structure": "a measured one from the Crystallography Open Database"}, "values": {"mean_charges_e": {"C": 0.19, "H": 0.46, "O": -1.24, "Br": -0.06}, "charges_of_unlike_sites_e": {"C1": -0.01, "C2": 0.61, "C3": 0.59, "C4": -0.07, "C5": -0.07, "C6": 0.07, "H1": 0.64, "H2": 0.07, "H3": 0.63, "H4": 0.65, "H5": 0.66, "H6": 0.09}, "mean_basin_volumes_Å3": {"C": 9.6, "H": 3.4, "O": 16.8, "Br": 35.1}}, "ground_state": {"method": "r²SCAN+rVV10", "program": "our DFT code", "energy_above_hull_meV_per_atom": 215, "magnetic_order": "none"}, "notes_on_the_results": {"notes": ["The basins leave out 2% of the cell, where the density is under 0.001 electrons per bohr³.", "The remaining notes are on the crystal's structure and ground state.", "Its volume ends 7% smaller than in the measured structure from which it began. The calculation leaves out thermal and zero-point expansion."]}, "run_times": {"this_property": ["Our DFT code, r²SCAN+rVV10 single point with Bader charges (68 atoms, 60 k-points): 31 s on 16 vCPUs (AMD EPYC)."]}}